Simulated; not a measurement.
{"step": "AlH3I* → AlH3* + I*", "face": "D0₂₃-ZrAl₃(110)", "about": "Part of a network of reactions for the thermal atomic layer deposition of ZrAl3 on itself. The slab was cut from the crystal at rev-vdW-DF2's lattice (a = 4.007, c = 17.296 Å), and is 8.6 Å thick, with its lowest 57% of atoms held and Al outermost. In rev-vdW-DF2 it had the lowest surface energy of 26 endings of 5 low-index faces that aren't polar, each in its smallest cell, at chemical potentials midway between those of the film's equilibria with its two neighbouring solids. In rev-vdW-DF2's tests of this slab with Cl, CO and an adatom, a finer k-mesh than the energies' moved an energy of adsorption by up to 0.03 eV (1.9%), a wider cell (where the site was the same) by 0.01 eV (0.7%), and more held layers by 0.05 eV (3.6%), where the percentages are of those energies' mean size. The film is taken to be this form of the crystal, though it may grow in another, or be amorphous.", "method": "Plane-wave PAW DFT in our DFT code. rev-vdW-DF2 made the structures and vibrations, from starts that learned potentials proposed, and r²SCAN+rVV10, optB88-vdW and RPBE are single points on those structures. optB88-vdW is close kin to rev-vdW-DF2, so their agreement shows little, and RPBE has no dispersion, so it binds large fragments too weakly. A star marks what is adsorbed. Each fragment is alone in its cell on a clean face, where a film that grows is crowded and rough. Energies are electronic, with no zero-point energy unless they say so. The slab is Al66Zr18, with its lowest 48 atoms held, in a cell of 1.47 nm² by 25 Å, with a dipole correction. Its k-mesh is 2×2 shifted for structures and 3×3 shifted for energies, which are extrapolated from a Gaussian smearing of 0.2 eV. Each energy had a search for lower electronic states. rev-vdW-DF2's also tested for a magnet, and the other methods have spin only where it found one. Wavenumbers are with the slab held still, so by the reduced mass the stretch of a bond to one of its atoms is too low, by up to about half where that atom is much the lighter. Reactants and products are each at their lowest found, and apart, from runs that aren't among those timed here. Atoms count as bonded within 1.22 times the sum of their covalent radii plus 0.1 Å, and hollows of different stacking aren't told apart.", "search": "The learned potential PET-MAD began 18 scans and 40 guesses with the bonds half made, and refined the lowest, which it also tried at 24 other places. Another learned potential climbed from 32 copies of the lowest tops. DFT tried 2 of the lowest paths, and a lower one may exist. Moves between sites and conformers are taken to be faster than the step. One calculator jumped between all these structures, which is the likely cause of any warning on its trajectory's energy.", "known_errors": ["Against 15 barriers of small molecules on Ru, Rh, Ir and NiAl, derived from measurements (three are those of functionals that match molecular beams, one of them RPBE), the mean absolute error was 0.41 eV (46% of the mean size) in rev-vdW-DF2, 0.50 (55%) in r²SCAN+rVV10, 0.35 (39%) in optB88-vdW and 0.16 (18%) in RPBE. On average rev-vdW-DF2 put the 7 from the gas 0.56 eV (77%) too low, the 5 splittings on the surface 0.29 eV (31%) too low and the 3 recombinations 0.28 eV (22%) too high. In rev-vdW-DF2, 29 differences between them of over 0.2 eV (0.87 on average) were 58% off, and 86% had the right sign. So rev-vdW-DF2 missed our pass mark (0.2 eV and 25%, with differences under 50% off and 85% right in sign). RPBE met it. Trends between faces are barely tested. No measured case had a halogen, a precursor or a large ligand, or was on Mo or a silicide.", "In all 26 whole reactions that were checked against tabulated enthalpies (of metal halides, carbonyls and RuO₄), all four methods put the way from the gaseous precursor to the film too far uphill, by a mean 1.6 to 1.9 eV a molecule (47% to 57% of the mean size). Their spread doesn't show this error, and how it's shared among the steps is unknown.", "A random 162 steps were searched again on PET-MAD alone, about three times as hard and from another seed. In rev-vdW-DF2 its top was over 0.1 eV lower (about 14% of a typical barrier) in 24, and that much higher in 11. Only 10 of the lower ones were converged saddles that lead to the products, and those were at most 0.5 eV lower.", "As a test of the program alone, VASP made r²SCAN+rVV10 single points on the same structures for 1099 steps of smaller fragments without spin. Its barriers differed from our DFT code's by a mean 0.004 eV (0.6% of their mean size), and by at most 0.03."], "outcome": "The top is a saddle that was converged on DFT's forces, with a negative curvature along its mode. DFT relaxations from its two sides gave the structures before and after it. Those could stop at 0.05 eV/Å, so either may be a shelf and no true minimum.", "top_above_the_reactants_eV": {"rev-vdW-DF2": 0.06, "r²SCAN+rVV10": 0.08, "optB88-vdW": 0.07, "RPBE": 0.07, "range": "0.02 eV, of values near zero (0.02 eV without RPBE)"}, "reaction_energy_eV": {"rev-vdW-DF2": -0.34, "r²SCAN+rVV10": -0.36, "optB88-vdW": -0.36, "RPBE": -0.39, "range": "0.05 eV, 14% of their mean size (0.02 eV without RPBE)", "signs": "agree"}, "rates": {"about": "By transition-state theory, at kT/h over the highest in free energy of the top and the two sides, with no tunnelling, diffusion or count of equivalent paths. Where two fragments meet, a constant is per site, and is to be multiplied by both coverages. The adsorbate's atoms vibrate harmonically on a rigid slab, with imaginary modes and those under 50 cm⁻¹ raised to that, which understates the entropy of what is loosely bound.", "°C": [200, 300, 400], "forward": {"rev-vdW-DF2_zero_point_change_to_the_top_eV": -0.02, "rev-vdW-DF2_prefactor_over_the_top_at_300_°C_per_s": "1.5e+12", "log10_rate_constant_per_s": {"rev-vdW-DF2": [11.7, 11.8, 11.9], "r²SCAN+rVV10": [11.5, 11.6, 11.7], "optB88-vdW": [11.6, 11.7, 11.8], "RPBE": [11.6, 11.7, 11.8], "range": [0.2, 0.2, 0.2], "range_without_RPBE": [0.2, 0.2, 0.2]}}, "backward": {"rev-vdW-DF2_zero_point_change_to_the_top_eV": -0.03, "rev-vdW-DF2_prefactor_over_the_top_at_300_°C_per_s": "8.0e+11", "log10_rate_constant_per_s": {"rev-vdW-DF2": [8.0, 8.7, 9.1], "r²SCAN+rVV10": [7.5, 8.3, 8.8], "optB88-vdW": [7.6, 8.4, 8.9], "RPBE": [7.4, 8.2, 8.7], "range": [0.6, 0.5, 0.4], "range_without_RPBE": [0.5, 0.4, 0.3]}}}, "in_rev-vdW-DF2": {"apart": {"AlH3I*": "Al to 4 Al and 1 Zr; H to 1 Al (×3); I to 1 Al", "AlH3*": "Al to 2 Al and 1 Zr; H to 1 Al (×2)", "I*": "I to 2 Al"}, "along_the_path": {"before": {"eV_against_the_top_on_the_structures_mesh": -0.04, "parting_Al1–I5_Å": 2.79, "bonded": "Al to 4 Al and 1 Zr; H to 1 Al (×3); I to 1 Al"}, "top": {"eV_against_the_top_on_the_structures_mesh": 0.0, "parting_Al1–I5_Å": 3.19, "bonded": "Al to 4 Al and 1 Zr; H to 1 Al (×3); I to 1 Al"}, "after": {"eV_against_the_top_on_the_structures_mesh": -0.1, "parting_Al1–I5_Å": 3.92, "bonded": "Al to 4 Al and 1 Zr; H to 1 Al (×3); I to 2 Al"}}, "at_the_top": {"bonds_to_the_slab_Å": {"Al1–Al(s)": [2.71, 2.76, 2.81, 3.0], "Al1–Zr(s)": [2.8], "H2–Al(s)": [1.83], "H3–Al(s)": [1.81], "H4–Al(s)": [1.86], "I5–Al(s)": [2.7]}, "own_bonds_Å": {"Al1–H2": 1.78, "Al1–H3": 1.76, "Al1–H4": 1.8, "Al1–I5": 3.19}, "bader_charge_e": -1.8, "bader_charges_e": {"Al1": 1.32, "H2": -0.82, "H3": -0.83, "H4": -0.8, "I5": -0.67}, "work_function_eV": {"clean": 4.21, "with_it": 4.46}, "d_band_centre_of_the_bonded_atoms_when_clean_eV": 1.24, "largest_move_of_a_slab_atom_Å": 0.21, "wavenumbers_cm-1": "33i 37 105 181 229 237 550 617 669 733 904 1105 1147 1193 1232", "structure_Å": "Al1 0.00 0.00 1.17; H2 -1.74 -0.02 1.53; H3 -0.07 1.73 1.50; H4 1.68 -0.22 1.76; I5 -0.28 -2.87 2.53; Zr(s) 0.16 -0.29 -1.61; Al(s) 2.54 -0.66 0.17; Al(s) 0.63 -2.68 0.00; Al(s) -2.41 0.19 -0.15; Al(s) -0.36 2.32 -0.19"}}, "run_times": ["a search for a fragment's poses with the learned potential PET-MAD (89 atoms): 224 s on 16 vCPUs (Intel Xeon).", "a search for a step's saddles with the learned potential PET-MAD (89 atoms): 1,049 s on 16 vCPUs (AMD EPYC).", "rev-vdW-DF2 search for a saddle and its ends in our DFT code, with the learned potential PET-MAD choosing the steps (89 atoms): 382 s on 16 vCPUs (Intel Xeon).", "rev-vdW-DF2 relaxation of a slab in our DFT code (84 atoms): 34 s on 16 vCPUs (Intel Xeon).", "rev-vdW-DF2 single point on a slab in our DFT code, with a search for lower electronic states, 3 runs (84 to 89 atoms): 63 to 423 s each on 16 vCPUs (AMD EPYC, Intel Xeon).", "r²SCAN+rVV10 single point on a slab in our DFT code, with a search for lower electronic states, 2 runs (84 to 89 atoms): 99 to 172 s each on 16 vCPUs (AMD EPYC).", "optB88-vdW single point on a slab in our DFT code, with a search for lower electronic states, 2 runs (84 to 89 atoms): 33 to 56 s each on 16 vCPUs (AMD EPYC).", "RPBE single point on a slab in our DFT code, with a search for lower electronic states, 2 runs (84 to 89 atoms): 31 to 57 s each on 16 vCPUs (AMD EPYC, Intel Xeon).", "searches for saddles and their ends with a learned potential, and not DFT (89 atoms): 19 s on one shared H100.", "rev-vdW-DF2 force constants of an adsorbate by finite differences in our DFT code (89 atoms): 286 s on 16 vCPUs (AMD EPYC)."]}